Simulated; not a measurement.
{"formula": "Sc5Rh4Si6", "space_group": "Immm", "property": "plasma frequency and Fermi velocity", "method": {"name": "r²SCAN", "program": "The DFT code and BoltzTraP2 26.3.1", "known_error": "In our tests on 28 metals, its plasma frequencies missed the measured ones by 13% in the median and were mostly too high, most of all in the magnets Fe and FeSn, at 1.7 and 2.6 times the measured."}, "notes": ["BoltzTraP2 interpolated the bands from 372 irreducible k-points. The sums over the Fermi surface are at 300 K, without spin–orbit coupling. The plasma frequency is Drude's, unscreened. All electrons are taken to have one mean free path λ, which isn't calculated. Correlations that make electrons heavier are left out."], "values": {"plasma_frequency_eV": 2.59, "rms_fermi_velocity_1e5_m_per_s": 3.14, "resistivity_times_mean_free_path_1e-16_ohm_m2": 24.8, "lowest_plasma_frequency_eV": 1.48, "highest_plasma_frequency_eV": 3.64, "resistivity_times_mean_free_path_along_best_axis_1e-16_ohm_m2": 13.2, "resistivity_times_mean_free_path_along_worst_axis_1e-16_ohm_m2": 60.2}, "structure": {"cell": {"a": 3.996, "b": 9.263, "c": 13.247}, "sites": [["Sc", "2a", 0, 0, 0], ["Sc", "4h", 0, 0.1728, 0.5], ["Sc", "4i", 0, 0, 0.274], ["Rh", "8l", 0, 0.2662, 0.1704], ["Si", "4j", 0.5, 0, 0.4112], ["Si", "8l", 0, 0.366, 0.3466]], "relaxed_in": "r²SCAN", "starting_structure": "a calculated one, made by putting other elements into a structure from the Materials Project or the Crystallography Open Database and relaxing it with the learned potential PET-OMat"}, "ground_state": {"method": "r²SCAN", "program": "dft", "energy_above_hull_meV_per_atom": 8, "magnetic_order": "none"}, "notes_on_the_results": {"notes": ["The plasma frequency is 3.64 eV along a, 2.18 along b and 1.48 along c, with a root mean square of 2.59. On their own k-mesh, these sums have 0.43 states per eV and atom at the Fermi level.", "The resistivity times λ is 13.2 × 10⁻¹⁶ Ω m² along a, 34.8 along b and 60.2 along c, with a harmonic mean of 24.8."]}, "run_times": {"this_property": ["r²SCAN single point with band energies, 5 runs (15 atoms, 216 k-points): from 9 s (bands at 60 k-points) to 29 s (bands at 320 k-points) on 16 vCPUs (AMD EPYC), summing to 1.7 min.", "BoltzTraP2, band interpolation and Boltzmann transport, 3 runs (15 atoms, 8 bands): from 3 s (60 irreducible k-points) to 3 s (372 irreducible k-points) on 4 vCPUs (AMD EPYC), summing to 9 s.", "Together these used 28 vCPU-minutes."]}}